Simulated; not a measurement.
{"formula": "Rb2BaPuF8", "space_group": "I-4m2", "property": "band gap", "method": {"name": "HSE06, without phonons or spin–orbit coupling", "program": "dft", "known_error": "We have no test on such magnets, and in our tests on four magnetic dioxides of actinides HSE06 missed the measured gap by 0.3 eV on average."}, "notes": ["The least direct gap is taken within one spin.", "HSE06's band edges were sought on its k-mesh, at points where the ground state's bands lie at or near their edges, and where its own levels pointed to a narrower gap. So a place that symmetry doesn't fix is usually taken from those bands, and is only rough.", "Spin–orbit coupling, which is left out, splits a partly filled f shell, and may change this gap markedly.", "Coordinates of k are in the reciprocal axes of the conventional cell.", "The remaining notes are on the crystal's structure and ground state.", "A partly filled 5f shell has several states in r²SCAN, and a calculation can end in one that is up to 0.1 eV per atom above the lowest, with another gap and another ranking of the magnetic orders.", "r²SCAN puts the filled 5f levels of plutonium too high and the empty ones too low, so the real gap may be much wider than r²SCAN's, as it was by 1.5 to 2 eV in our tests of three dioxides.", "r²SCAN can choose the wrong magnetic order, or give one to a crystal that really has none."], "caution": "The crystal's structure or ground state is in some doubt; see the notes after the results.", "values": {"band_gap_eV": 3.93, "gap_type": "indirect, but nearly direct", "valence_top_at": "Γ", "conduction_bottom_at": "zone-boundary point k = (0.5, 0, 0.5)", "least_direct_gap_eV": 3.95, "least_direct_gap_at": "near k = (0.18, 0.18, 0)", "band_gap_with_spin_orbit_eV": null}, "structure": {"cell": {"a": 6.17, "c": 11.765}, "sites": [["Rb", "2a", 0, 0, 0], ["Rb", "2c", 0, 0.5, 0.25], ["Ba", "2b", 0, 0, 0.5], ["Pu", "2d", 0, 0.5, 0.75], ["F", "16j", 0.2061, 0.2816, 0.6367]], "relaxed_in": "r²SCAN", "starting_structure": "a calculated one from the Alexandria database"}, "ground_state": {"method": "r²SCAN", "program": "dft", "energy_above_hull_meV_per_atom": 1, "band_gap_eV": 1.81, "band_gap_with_spin_orbit_eV": 1.72, "magnetic_order": "ferromagnetic", "kind_of_order_is_decided_in_this_method": false}, "notes_on_the_results": {"notes": ["Both edges belong to the majority spin.", "HSE06 with spin–orbit coupling isn't set up here for magnets. The change that the coupling makes in r²SCAN would leave a gap of 3.84 eV, but what it does to this partly filled shell there needn't hold in HSE06.", "The remaining notes are on the crystal's structure and ground state.", "The ground state's moments on plutonium are the spins alone, without the orbital moments that spin–orbit coupling brings. The real moments on plutonium, and their order, may be quite different, or they may vanish.", "The magnetic order is undecided, since the lowest states are too close to rank with confidence.", "A distortion to a lower symmetry strains the crystal by up to 0.4% and shifts atoms by up to 0.02 Å, which is averaged out in the structure that is given."]}, "run_times": {"this_property": ["HSE06 single point with band energies, 2 runs (12 atoms, 32 k-points, bands at 2 k-points, spin-polarised): 2.9 to 4.7 min each on 16 vCPUs (Intel Xeon).", "PBEsol+U single point, 2 runs (12 atoms, 16 k-points, spin-polarised): 12 to 20 s each on 4 vCPUs (Intel Xeon).", "PBEsol+U search for the lowest filling of the orbitals (12 atoms, 16 k-points, spin-polarised, light settings): 58 s on 4 vCPUs (Intel Xeon).", "Together these used 2.1 vCPU-hours."]}}